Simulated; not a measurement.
{"formula": "Li2CdGeS4", "space_group": "Pmn2_1", "property": "second-order optical susceptibility", "method": {"name": "r²SCAN perturbation theory to third order, for the electrons at low frequency with the ions held", "program": "The DFT code, with our own scripts for the figures over directions", "known_error": "In our tests on 17 crystals with gaps over 1.5 eV in r²SCAN, a main entry was typically 15% from the one measured with infrared light and at worst 3 times it, in NaNO₂, and small entries were far rougher."}, "notes": ["The response has local fields but no excitons, and keeps r²SCAN's own gap, which is about 2.8 eV on its k-mesh, though a mesh can miss the band edges.", "d is half of χ⁽²⁾, in Voigt's notation with x, y and z along a, b and c. Symmetry, and Kleinman's at low frequency, gives the entries that aren't listed, and all change sign in the inverted crystal.", "A powder's d is Kurtz and Perry's root mean square over orientations, which ignores phase matching. The largest d is a size, without its sign.", "Miller's ratio is the powder's d over the cube of the mean linear susceptibility.", "The remaining notes are on the crystal's structure and ground state.", "The gap in r²SCAN is typically 20 to 30% too narrow, by our tests."], "structure": {"cell": {"a": 7.775, "b": 6.856, "c": 6.403}, "sites": [["Li", "4b", 0.2462, 0.1703, 0], ["Cd", "2a", 0, 0.3513, 0.4987], ["Ge", "2a", 0, 0.6738, 1.001], ["S", "2a", 0, 0.365, 0.8981], ["S", "2a", 0, 0.6926, 0.3473], ["S", "4b", 0.2289, 0.8319, 0.8797]], "relaxed_in": "r²SCAN", "starting_structure": "a measured one from the Crystallography Open Database"}, "values": {"powder_d_pm_per_V": 5.34, "largest_d_with_pump_and_harmonic_polarised_alike_pm_per_V": 10.7, "light_polarised_for_that_d": "along c", "d_pm_per_V": {"d33": 10.7, "d32": -4.86, "d31": -4.18}, "refractive_indices_for_light_polarised": {"along a": 2.181, "along b": 2.064, "along c": 2.148}, "miller_ratio_pm_per_V": 0.12}, "ground_state": {"method": "r²SCAN", "program": "dft", "energy_above_hull_meV_per_atom": 0, "magnetic_order": "none"}, "run_times": {"this_property": ["r²SCAN DFPT Raman tensors and χ⁽²⁾ with their ground state (16 atoms, 48 k-points, 5×5×5 k-mesh for the density and further k-points of its own for the field's response): 6.1 min on 16 vCPUs (Intel Xeon)."]}}